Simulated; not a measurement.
{"step": "Rh(CH2CHCHCH2)(Cp)* → Rh(CH2CHCHCH)(Cp)* + H*", "abbreviations": {"Cp": "cyclopentadienyl, C5H5"}, "face": "Rh(100)", "about": "Part of a network of reactions for the thermal atomic layer deposition of Rh on itself. The slab was cut from the crystal at rev-vdW-DF2's lattice (a = 3.811 Å), and is 7.6 Å thick, with its lowest 60% of atoms held. In rev-vdW-DF2 its surface energy is 14% above that of the lowest face that was tried, (111). In rev-vdW-DF2's tests of this slab with Cl, CO and an adatom, a finer k-mesh than the energies' moved an energy of adsorption by up to 0.01 eV (0.6%), a wider cell (where the site was the same) by 0.007 eV (0.4%), and more held layers by 0.02 eV (1.1%), where the percentages are of those energies' mean size.", "method": "Plane-wave PAW DFT in our DFT code. rev-vdW-DF2 made the structures and vibrations, from starts that learned potentials proposed, and r²SCAN+rVV10, optB88-vdW and RPBE are single points on those structures. optB88-vdW is close kin to rev-vdW-DF2, so their agreement shows little, and RPBE has no dispersion, so it binds large fragments too weakly. A star marks what is adsorbed. Each fragment is alone in its cell on a clean face, where a film that grows is crowded and rough. Energies are electronic, with no zero-point energy unless they say so. The slab is Rh125, with its lowest 75 atoms held, in a cell of 1.82 nm² by 25 Å, with a dipole correction. Its k-mesh is 2×2 shifted for structures and 3×3 shifted for energies, which are extrapolated from a Gaussian smearing of 0.2 eV. Each energy had a search for lower electronic states. rev-vdW-DF2's also tested for a magnet, and the other methods have spin only where it found one. Wavenumbers are with the slab held still, so by the reduced mass the stretch of a bond to one of its atoms is too low, by up to about half where that atom is much the lighter. Reactants and products are each at their lowest found, and apart, from runs that aren't among those timed here. For a metal complex that any cycle doses, a whole silane, H2, O2, O3 and N2O, that is only among the forms in which it lands from the gas. Free molecules and solids were relaxed in rev-vdW-DF2 too, in cells and meshes of their own, and each method has one cutoff for them and the slab. Atoms count as bonded within 1.22 times the sum of their covalent radii plus 0.1 Å, and hollows of different stacking aren't told apart.", "search": "The learned potential PET-MAD began 18 scans and 40 guesses with the bonds half made, and refined the lowest, which it also tried at 24 other places. Another learned potential climbed from 32 copies of the lowest tops. DFT tried 3 of the lowest paths, and a lower one may exist. Moves between sites and conformers are taken to be faster than the step. One calculator jumped between all these structures, which is the likely cause of any warning on its trajectory's energy.", "known_errors": ["Against 15 barriers of small molecules on Ru, Rh, Ir and NiAl, derived from measurements (three are those of functionals that match molecular beams, one of them RPBE), the mean absolute error was 0.41 eV (46% of the mean size) in rev-vdW-DF2, 0.50 (55%) in r²SCAN+rVV10, 0.35 (39%) in optB88-vdW and 0.16 (18%) in RPBE. On average rev-vdW-DF2 put the 7 from the gas 0.56 eV (77%) too low, the 5 splittings on the surface 0.29 eV (31%) too low and the 3 recombinations 0.28 eV (22%) too high. In rev-vdW-DF2, 29 differences between them of over 0.2 eV (0.87 on average) were 58% off, and 86% had the right sign. So rev-vdW-DF2 missed our pass mark (0.2 eV and 25%, with differences under 50% off and 85% right in sign). RPBE met it. Trends between faces are barely tested. No measured case had a halogen, a precursor or a large ligand, or was on Mo or a silicide.", "In all 26 whole reactions that were checked against tabulated enthalpies (of metal halides, carbonyls and RuO₄), all four methods put the way from the gaseous precursor to the film too far uphill, by a mean 1.6 to 1.9 eV a molecule (47% to 57% of the mean size). Their spread doesn't show this error, and how it's shared among the steps is unknown.", "A random 162 steps were searched again on PET-MAD alone, about three times as hard and from another seed. In rev-vdW-DF2 its top was over 0.1 eV lower (about 14% of a typical barrier) in 24, and that much higher in 11. Only 10 of the lower ones were converged saddles that lead to the products, and those were at most 0.5 eV lower.", "As a test of the program alone, VASP made r²SCAN+rVV10 single points on the same structures for 1099 steps of smaller fragments without spin. Its barriers differed from our DFT code's by a mean 0.004 eV (0.6% of their mean size), and by at most 0.03."], "outcome": "The top is a saddle that was converged on DFT's forces, with a negative curvature along its mode. DFT relaxations from its two sides gave the structures before and after it. Those could stop at 0.05 eV/Å, so either may be a shelf and no true minimum.", "top_above_the_reactants_eV": {"rev-vdW-DF2": 0.69, "r²SCAN+rVV10": 0.7, "optB88-vdW": 0.72, "RPBE": 0.61, "range": "0.11 eV, 16% of their mean size (0.03 eV without RPBE)"}, "top_above_the_free_molecule_eV": {"rev-vdW-DF2": -3.28, "r²SCAN+rVV10": -3.93, "optB88-vdW": -3.1, "RPBE": -0.63, "range": "3.30 eV, 121% of their mean size (0.83 eV without RPBE)", "signs": "agree"}, "reaction_energy_eV": {"rev-vdW-DF2": -0.36, "r²SCAN+rVV10": -0.4, "optB88-vdW": -0.32, "RPBE": -0.17, "range": "0.23 eV, 74% of their mean size (0.08 eV without RPBE)", "signs": "agree"}, "rates": {"about": "By transition-state theory, at kT/h over the highest in free energy of the top and the two sides, with no tunnelling, diffusion or count of equivalent paths. Where two fragments meet, a constant is per site, and is to be multiplied by both coverages. The adsorbate's atoms vibrate harmonically on a rigid slab, with imaginary modes and those under 50 cm⁻¹ raised to that, which understates the entropy of what is loosely bound.", "°C": [200, 300, 400], "forward": {"rev-vdW-DF2_zero_point_change_to_the_top_eV": -0.07, "rev-vdW-DF2_prefactor_over_the_top_at_300_°C_per_s": "7.0e+12", "log10_rate_constant_per_s": {"rev-vdW-DF2": [6.1, 7.3, 8.2], "r²SCAN+rVV10": [6.1, 7.3, 8.2], "optB88-vdW": [5.8, 7.1, 8.0], "RPBE": [7.0, 8.0, 8.8], "range": [1.2, 0.9, 0.8], "range_without_RPBE": [0.3, 0.2, 0.2]}}, "backward": {"rev-vdW-DF2_zero_point_change_to_the_top_eV": 0.07, "rev-vdW-DF2_prefactor_over_the_top_at_300_°C_per_s": "2.5e+13", "log10_rate_constant_per_s": {"rev-vdW-DF2": [1.4, 3.6, 5.0], "r²SCAN+rVV10": [0.9, 3.1, 4.7], "optB88-vdW": [1.6, 3.7, 5.2], "RPBE": [4.3, 5.9, 7.0], "range": [3.4, 2.8, 2.3], "range_without_RPBE": [0.7, 0.6, 0.5]}}, "from_the_gas": {"about": "Of an ideal gas that is trapped at every collision, and then either leaves or takes this step, on 15 sites a nm².", "collisions_per_site_and_s_at_10_Pa": [5400.0, 4900.0, 4500.0], "log10_chance_per_collision": {"rev-vdW-DF2": [0.0, 0.0, 0.0], "r²SCAN+rVV10": [0.0, 0.0, 0.0], "optB88-vdW": [0.0, 0.0, 0.0], "RPBE": [0.0, 0.0, -0.1], "range": [0.0, 0.0, 0.1], "range_without_RPBE": [0.0, 0.0, 0.0]}}}, "in_rev-vdW-DF2": {"apart": {"Rh(CH2CHCHCH2)(Cp)*": "Rh to 4 Rh; C to 1 Rh (×5); C to 2 Rh (×2); H to 1 Rh", "Rh(CH2CHCHCH)(Cp)*": "Rh to 4 Rh; C to 1 Rh (×8)", "H*": "H to 2 Rh"}, "along_the_path": {"before": {"eV_against_the_top_on_the_structures_mesh": -0.22, "parting_C9–H10_Å": 1.16, "bonded": "Rh to 4 Rh; C to 2 Rh (×2); H to 1 Rh; C to 1 Rh (×4)"}, "top": {"eV_against_the_top_on_the_structures_mesh": 0.0, "parting_C9–H10_Å": 1.57, "bonded": "Rh to 4 Rh; C to 2 Rh (×2); H to 1 Rh; C to 1 Rh (×4)"}, "after": {"eV_against_the_top_on_the_structures_mesh": -0.58, "parting_C9–H10_Å": 2.75, "bonded": "Rh to 4 Rh; C to 2 Rh (×2); H to 2 Rh; C to 1 Rh (×4)"}}, "at_the_top": {"bonds_to_the_slab_Å": {"Rh1–Rh(s)": [2.62, 2.65, 2.65, 2.8], "C9–Rh(s)": [2.08, 2.08], "H10–Rh(s)": [1.62], "C12–Rh(s)": [2.2], "C14–Rh(s)": [2.21], "C16–Rh(s)": [2.17], "C18–Rh(s)": [2.11], "C20–Rh(s)": [2.37, 2.43]}, "own_bonds_Å": {"Rh1–C2": 2.19, "Rh1–C5": 2.12, "C2–C5": 1.42, "Rh1–C7": 2.24, "C5–C7": 1.43, "C7–C9": 1.47, "Rh1–C12": 2.26, "Rh1–H13": 1.91, "C12–H13": 1.15, "C12–C14": 1.48, "C14–C16": 1.44, "C16–C18": 1.47, "C12–C20": 1.5, "C18–C20": 1.46}, "bader_charge_e": -0.3, "bader_charges_e": {"Rh1": 0.22, "C2": -0.11, "C5": -0.07, "C7": -0.07, "C9": -0.2, "C12": -0.18, "C14": -0.09, "C16": -0.08, "C18": -0.09, "C20": -0.13}, "work_function_eV": {"clean": 5.37, "with_it": 4.46}, "d_band_centre_of_the_bonded_atoms_when_clean_eV": -1.69, "largest_move_of_a_slab_atom_Å": 0.17, "wavenumbers_cm-1": "786i 63 93 116 120 129 135 162 176 216 256 316 333 338 358 371 435 469 526 549 569 660 717 725 742 746 774 827 833 842 875 885 897 901 918 961 981 981 998 1026 1080 1124 1156 1158 1196 1215 1264 1306 1329 1354 1397 1467 1873 2407 2943 3019 3024 3045 3061 3063 3073 3101 3107", "structure_Å": "Rh1 0.00 0.00 1.93; C2 -1.53 -0.17 3.49; H3 -1.55 0.62 4.25; H4 -2.47 -0.33 2.96; C5 -0.55 -1.18 3.60; H6 0.19 -1.16 4.40; C7 -0.41 -2.12 2.53; H8 0.51 -2.73 2.51; C9 -1.53 -2.56 1.70; H10 -1.43 -4.13 1.75; H11 -2.51 -2.46 2.20; C12 0.35 2.23 2.05; H13 0.55 1.53 2.95; C14 1.32 3.35 2.09; H15 2.33 3.22 2.47; C16 0.60 4.59 2.12; H17 1.00 5.51 2.54; C18 -0.84 4.30 2.07; H19 -1.57 4.94 2.58; C20 -1.01 2.85 1.99; H21 -1.86 2.38 2.48; Rh(s) -1.47 1.51 0.10; Rh(s) -1.47 -1.23 0.10; Rh(s) 1.25 1.53 0.16; Rh(s) 1.31 -1.19 -0.01; Rh(s) -1.43 -3.92 0.14; Rh(s) 1.32 4.29 0.10; Rh(s) -1.43 4.25 0.05"}}, "notes": ["Whatever has over nine atoms other than H is in a wider cell than the rest. Each energy is taken against its own cell's clean slab."], "doubts": ["Some of these results are doubtful; see the notes after them."], "notes_on_the_results": {"doubts": ["Rh(CH2CHCHCH2)(Cp)* has a ring that lies on the slab, and holds its Rh by only one carbon, so it's well on the way to splitting.", "Rh(CH2CHCHCH)(Cp)* has a ring that lies on the slab, and holds its Rh by only one carbon, so it's well on the way to splitting.", "On PET-MAD the molecule broke as it landed in 17 of 112 tries, so it probably also has a faster way to split than this one."]}, "run_times": ["a search for a fragment's poses with the learned potential PET-MAD (146 atoms): 1,762 s on 16 vCPUs (AMD EPYC).", "a search for a step's saddles with the learned potential PET-MAD (146 atoms): 1,578 s on 16 vCPUs (AMD EPYC).", "rev-vdW-DF2 search for a saddle and its ends in our DFT code, with the learned potential PET-MAD choosing the steps (146 atoms): 3,797 s on 16 vCPUs (Intel Xeon).", "rev-vdW-DF2 relaxation of a slab in our DFT code (125 atoms): 209 s on 16 vCPUs (Intel Xeon).", "a run of our DFT code that needed more memory, 2 runs (125 to 146 atoms): 318 to 912 s each on 16 vCPUs (AMD EPYC, Intel Xeon).", "rev-vdW-DF2 single point on a slab in our DFT code, with a search for lower electronic states, 2 runs (125 to 146 atoms): 942 to 1,073 s each on 32 vCPUs (Intel Xeon).", "r²SCAN+rVV10 single point on a slab in our DFT code, with a search for lower electronic states, 2 runs (125 to 146 atoms): 500 to 561 s each on 16 vCPUs (AMD EPYC, Intel Xeon).", "optB88-vdW single point on a slab in our DFT code, with a search for lower electronic states, 2 runs (125 to 146 atoms): 151 to 194 s each on 16 vCPUs (AMD EPYC).", "RPBE single point on a slab in our DFT code, with a search for lower electronic states, 2 runs (125 to 146 atoms): 189 to 285 s each on 16 vCPUs (Intel Xeon).", "rev-vdW-DF2 single point on a slab in our DFT code, with a search for lower electronic states (125 atoms): 210 s on 16 vCPUs (Intel Xeon).", "searches for saddles and their ends with a learned potential, and not DFT (146 atoms): 10 s on one shared H100.", "rev-vdW-DF2 force constants of an adsorbate by finite differences in our DFT code, 4 runs (146 atoms): 1,446 to 4,552 s each on 16 vCPUs (AMD EPYC, Intel Xeon)."]}